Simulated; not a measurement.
{"formula": "NaY(PO4)F", "space_group": "C2/m", "property": "point defect", "of": {"defect": "interstitial H"}, "method": {"name": "r²SCAN supercell at one k-point, searched from several starting structures in PBEsol, corrected for its size, and set against HSE06's band edges", "program": "VASP 6.6.1, with our DFT code for the band edges and the permittivity, and pydefect 0.10.1 for the correction", "known_error": "Hydrogen's levels were 0.07 eV from measured ones on average in eight semiconductors, though in wide gaps it came out deep where a shallow state is also seen; formation energies were 0.5 eV off for Schottky and Frenkel pairs, nearly all in halides, and a like calculation of neutral oxygen vacancies was 0.8 eV off."}, "notes": ["Charges from +1 to −1 were calculated, in a supercell of 64 atoms whose images lie 9.5 Å apart. There, at one mean-value k-point, away from Γ, VASP relaxed eleven defect structures with PBEsol, and then, with r²SCAN, the best at each charge that the defect held. A relaxation stops, often at its first step in the second functional, once it is predicted to gain under 4 meV more in the first or 8 meV in the second, and that gain is counted. One that runs out of steps may have up to 50 meV left. The size correction (after Kumagai and Oba) uses a static permittivity of 8.4 to 12.1 by axis.", "Only its likeliest places were calculated, so a lower one may have been missed. Only the nearest neighbours are listed, so longer bonds may be left out. HSE06 often makes so wide a gap too narrow, by a few tenths of an eV or, in the widest, by over 2 eV, so levels may lie further from one edge or both than is given, and one just inside the true gap may be missed. The edges' error also passes into the formation energies of charged states, and of those with a shallow or localised carrier.", "The remaining notes are on the crystal's structure and ground state.", "The gap in r²SCAN is typically 20 to 30% too narrow, by our tests."], "values": {"host_band_gap_eV": 7.52, "stable_charges": [1, -1], "transition_levels": [{"charges": "+1/-1", "above_valence_band_eV": 4.74, "below_conduction_band_eV": 2.78}], "formation_energy_with_fermi_level_at_valence_band_top_eV": {"+1": -2.05, "0": 3.61, "-1": 7.42}, "formation_energy_with_fermi_level_in_mid_gap_eV": 1.71, "growth_for_these_energies": {"favours_the_defect": "most", "chemical_potentials_from_elements_at_0_K_eV": {"H": -0.71}, "in_equilibrium_with": ["H₂ gas at 1000 K and 1 bar"]}}, "structure": {"cell": {"a": 8.916, "b": 6.936, "c": 6.472, "beta": 105.99}, "sites": [["Na", "4g", 0, 0.205, 0], ["Y", "4i", 0.2172, 0, 0.6175], ["P", "4i", 0.346, 0, 0.2233], ["O", "4i", 0.2411, 0, 0.992], ["O", "4i", 0.4821, 0, 0.7744], ["O", "8j", 0.1938, 0.3243, 0.6544], ["F", "4i", 0.0192, 0, 0.3096]], "relaxed_in": "r²SCAN", "starting_structure": "a calculated one from the Materials Project"}, "ground_state": {"method": "r²SCAN", "program": "our DFT code", "energy_above_hull_meV_per_atom": 2, "magnetic_order": "none"}, "notes_on_the_results": {"notes": ["Aligned by the mean electrostatic potential, HSE06's valence-band top lies 0.84 eV below r²SCAN's, and its conduction-band bottom 0.23 eV above r²SCAN's, whose gap is 6.44 eV with the supercell's settings. Unless it is said below, a deep level stays put while those edges move, so its depth changes by that edge's shift.", "The level (+1/−1) takes more than one electron at once (negative U), and there the charge 0 lies 0.93 eV higher.", "At a charge of +1, it has 1 O at 1.04 Å. At a charge of −1, it has 2 Y at 2.12 Å, 2 F at 2.20 to 2.43 Å and 2 O at 2.36 to 2.45 Å, and one F atom has moved 0.9 Å away from it.", "H₂ is taken as no richer than at 1000 K and 1 bar, and all else is at 0 K. Steam and hydrogen's other gaseous compounds are counted only as solids at 0 K, so in a crystal that hydrogen reduces easily the true formation energy is higher. With the Fermi level less than 2.05 eV above the valence-band top, or less than 0.10 eV below the conduction-band bottom, its energy is below zero, so it would form until it had pushed the Fermi level back."]}, "run_times": {"this_property": ["Our DFT code, r²SCAN single point (16 atoms, 48 k-points): 9 s on 4 vCPUs (Intel Xeon).", "Our DFT code, HSE06 single point with band energies (16 atoms, 30 k-points, bands at 2 k-points): 37 s on 16 vCPUs (Intel Xeon).", "Our DFT code, r²SCAN single point with band energies (16 atoms, 100 k-points, bands at 4 k-points): 13 s on 4 vCPUs (Intel Xeon).", "Our DFT code, r²SCAN DFPT Γ-point phonons, permittivity and Born charges with their ground state (16 atoms, 48 k-points, further k-points of its own for the field's response): 28 s on 16 vCPUs (AMD EPYC).", "pydefect, finite-size charge corrections, 11 runs: 2 to 4 s each on 4 vCPUs (Intel Xeon), summing to 25 s.", "Its runs, timed or not, include those on the perfect crystal, and any on an element, but not those behind its hull of competing phases."]}}